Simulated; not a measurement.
{"formula": "Ba2Y2O5", "space_group": "C2/m", "property": "Seebeck coefficient against doping and temperature", "of": {"carriers": "electrons"}, "method": {"name": "Boltzmann equation at a constant relaxation time, on HSE06's bands with spin–orbit coupling, as our own script fitted them to its levels and r²SCAN's", "program": "The DFT code and BoltzTraP2 26.3.1", "known_error": "In our only tests with gaps over 1 eV in r²SCAN, on three oxides and TiCoSb, whose gaps reach 2.2 eV, it fell short of all 14 measured coefficients, typically by a third."}, "notes": ["BoltzTraP2 interpolated the bands from 206 k-points that symmetry leaves distinct, and misses further points near the edges by about 1 meV.", "Each mass is that of one parabolic band with as many electrons and the same conductivity or Seebeck coefficient.", "The values without an axis are for grains of all orientations side by side. In so low a symmetry the axes are the conductivity's principal ones, which are found anew at each doping and temperature.", "While one sign of carrier conducts, the coefficient depends on how the relaxation time changes with energy, and not on its length. The second set of values has scattering in proportion to the density of states, which in doped crystals missed measurements by more, nearly always falling short, and sometimes had the wrong sign.", "The highest power factor is sought among the dopings of 10¹⁷ to 10²¹ per cm³ that give the coefficient the carriers' own sign, and leave the Fermi level within 0.5 eV of the gap.", "Doping only moves the Fermi level in the static crystal's bands, which is crude at 10²¹ per cm³. Phonon drag and polarons are left out, and whether the crystal can be so doped or so heated isn't calculated.", "The remaining notes are on the crystal's structure and ground state.", "The gap in r²SCAN is typically 20 to 30% too narrow, by our tests."], "caution": "The crystal's structure or ground state is in some doubt; see the notes after the results.", "values": {"net_doping_per_cm3": [1e+18, 1e+19, 1e+20, 1e+21], "seebeck_coefficient_microvolt_per_K": {"300 K": [-508, -312, -134, -36], "600 K": [-600, -402, -212, -71], "900 K": [-654, -456, -262, -100]}, "seebeck_coefficient_with_scattering_by_density_of_states_microvolt_per_K": {"300 K": [-458, -264, -98, -18], "600 K": [-548, -352, -165, -37], "900 K": [-600, -402, -210, -56]}, "seebeck_coefficient_by_axis_microvolt_per_K": {"best conducting": {"300 K": [-509, -313, -135, -38], "600 K": [-601, -404, -214, -74], "900 K": [-657, -459, -266, -105]}, "second": {"300 K": [-507, -311, -133, -35], "600 K": [-597, -400, -209, -67], "900 K": [-650, -452, -258, -95]}, "third": {"300 K": [-509, -313, -135, -35], "600 K": [-600, -403, -212, -69], "900 K": [-654, -456, -262, -97]}}, "conductivity_over_relaxation_time_1e18_per_ohm_m_s": {"300 K": [0.04, 0.4, 3.9, 34], "600 K": [0.038, 0.38, 3.8, 34], "900 K": [0.037, 0.37, 3.6, 33]}, "conductivity_over_relaxation_time_by_axis_1e18_per_ohm_m_s": {"best conducting": {"300 K": [0.051, 0.51, 5.0, 46], "600 K": [0.049, 0.49, 4.9, 45], "900 K": [0.048, 0.48, 4.7, 44]}, "second": {"300 K": [0.039, 0.38, 3.7, 31], "600 K": [0.036, 0.36, 3.6, 31], "900 K": [0.034, 0.34, 3.4, 29]}, "third": {"300 K": [0.03, 0.3, 3.0, 26], "600 K": [0.029, 0.29, 2.9, 26], "900 K": [0.028, 0.28, 2.8, 25]}}, "fermi_level_above_the_conduction_band_bottom_eV": {"300 K": [-0.09, -0.03, 0.06, 0.3], "600 K": [-0.23, -0.11, 0.03, 0.29], "900 K": [-0.4, -0.22, -0.02, 0.27]}, "conductivity_mass_in_electron_masses": {"300 K": [0.71, 0.71, 0.72, 0.82], "600 K": [0.74, 0.74, 0.75, 0.83], "900 K": [0.77, 0.77, 0.78, 0.86]}, "seebeck_mass_in_electron_masses": {"300 K": [1.1, 1.1, 1.1, 1.2], "600 K": [1.1, 1.1, 1.1, 1.2], "900 K": [1.2, 1.2, 1.2, 1.2]}, "highest_power_factor_over_relaxation_time_1e10_W_per_m_K2_s": {"300 K": 7.1, "600 K": 20, "900 K": 35}, "doping_at_that_power_factor_per_cm3": {"300 K": 1e+20, "600 K": 3e+20, "900 K": 5e+20}, "seebeck_coefficient_at_that_power_factor_microvolt_per_K": {"300 K": -130, "600 K": -130, "900 K": -139}, "gap_of_these_bands_eV": 4.35}, "structure": {"cell": {"a": 12.346, "b": 4.299, "c": 7.082, "beta": 123.71}, "sites": [["Ba", "4i", 0.3702, 0, 0.0214], ["Y", "4i", 0.1125, 0, 0.4132], ["O", "2a", 0, 0, 0], ["O", "4i", 0.1133, 0, 0.7265], ["O", "4i", 0.3442, 0, 0.6188]], "relaxed_in": "r²SCAN", "starting_structure": "a calculated one from the Alexandria database"}, "ground_state": {"method": "r²SCAN", "program": "dft", "energy_above_hull_meV_per_atom": 56, "magnetic_order": "none"}, "notes_on_the_results": {"notes": ["The bands are r²SCAN's, corrected by a fit to HSE06's own levels at 56 k-points. Near the edges the fit misses a point that is left out of it by about 2 meV, on average.", "The bands have a gap of 4.35 eV, against a gap of 3.34 eV in r²SCAN with spin–orbit coupling.", "Within 0.3 eV of their bottom, the conduction bands have minima at a point near k = (1, 0.33, 0) (2 valleys). Here k is in the reciprocal axes of the conventional cell. Valleys with a barrier of under 15 meV between them count as one.", "The remaining notes are on the crystal's structure and ground state.", "Another structure of this formula, one built by analogy in space group Pbam, lies 5 meV per atom below the crystal."]}, "run_times": {"this_property": ["r²SCAN+SOC single point with band energies, 3 runs (9 atoms, 72 k-points): from 8 s (bands at 13 k-points) to 26 s (bands at 169 k-points) on 16 vCPUs (AMD EPYC), summing to 51 s.", "Gaussian-process model of a hybrid's correction to the bands, 3 runs: 1 to 2 s each on 4 vCPUs (Intel Xeon), summing to 4 s.", "HSE06+SOC single point with band energies, 2 runs (9 atoms, 36 k-points, light settings): 44 s (bands at 19 k-points) and 54 s (bands at 24 k-points) on 16 vCPUs (AMD EPYC).", "BoltzTraP2, band interpolation and Boltzmann transport (9 atoms, 9 bands, 206 irreducible k-points): 6 s on 4 vCPUs (Intel Xeon).", "BoltzTraP2, band interpolation and search for valleys (9 atoms, 9 bands, 206 irreducible k-points): 3 s on 4 vCPUs (Intel Xeon).", "Together these used 41 vCPU-minutes."]}}